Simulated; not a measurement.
{"conductor": "NiAl (CsCl type)", "grain_boundary": "asymmetric 52.2° boundary (3 -4 0)/(2 -11 10) (Σ75)", "guest": "Cl", "series": ["3.25 guests per nm² at the asymmetric 52.2° boundary (3 -4 0)/(2 -11 10) (Σ75) of NiAl (CsCl type)"], "method_of_the_energies": "Plane-wave PAW DFT in our DFT code, at 0 K, without vibrations or spin–orbit coupling. The periodic cell has 318 atoms, and two boundaries about 16 Å apart, which an inversion makes alike. r²SCAN relaxed its atoms (to 0.015 eV/Å, on a coarser mesh, and without the program's test for saddles) and its third vector. The energies are single points on a mesh of 18 k-points in the whole zone, in a single layer along the normal, with a Gaussian smearing of 0.15 eV extrapolated to none, and with the search for lower electronic states on. Those in PBEsol and RPBE are on r²SCAN's structures, scaled evenly to each method's own bulk volume. The plane waves fade out smoothly around 540 eV in r²SCAN, 510 eV in PBEsol and 510 eV in RPBE. The segregation energy is the mean cost of moving a guest to the boundary from the perfect crystal, so a negative one favours the boundary. In the perfect crystal the guest is taken as an added atom, and has the lowest of 2 forms that r²SCAN relaxed, in holes that a learned potential proposed. That cell is fixed, and has 144 sites and 84 k-points. Any of the host's formula units that are gained or lost count at the bulk's energy. The clean boundary has the same cutoffs and k-points.", "method_of_the_resistance": "Landauer transmission at zero bias between two semi-infinite perfect crystals, from plane-wave PAW DFT in our DFT code, in r²SCAN, PBEsol and LAK (the meta-GGA of Lebeda, Aschebrock and Kümmel), all on one structure. The junction's potential comes from a slab of 474 atoms, with about 15 Å or more of each crystal, k-points that span 38 Å or more, a Gaussian smearing of 0.1 eV and no search for lower electronic states. Each crystal's potential comes from a bulk run of its own. The plane waves fade out smoothly around 540 eV in r²SCAN, 510 eV in PBEsol and 570 eV in LAK. The conductance per area, G, is averaged over the electrons' energies at 300 K, with the atoms at rest, and is summed over 50 inequivalent k-points in r²SCAN, on a fixed mesh of 12×8. With G₁ and G₂ the perfect crystals' ballistic conductances, the specific resistance is 1/G − (1/G₁ + 1/G₂)/2, a formula that takes the arriving electrons' directions to be randomised. 1 fΩ m² is 10⁻¹⁵ Ω m². The junction is one boundary of the periodic cell, cut midway to the next on each side, and not relaxed again. The program's second, refined self-consistent run was left out.", "structure_found_by": "The clean boundary is the lowest that r²SCAN relaxed after a search on learned potentials. Each of its repeats was given 4 guests. 4 independent searches, and one more from their best, made 7,288 trials on the learned NEP89 and PET-MAD-XS, many with annealing, that varied the guests' places and the host's atoms. The learned PET-MAD ranked the best, and another learned potential annealed the lowest again. r²SCAN relaxed 20 candidates, and this is the lowest that ended soundly, as the relaxation's mesh ranked them. No larger repeat was tried, and the search kept the boundary to a layer about 10 Å thick. The host could rebuild, so the added resistance includes any change of the host's own form, and the segregation energy any gain that the clean boundary's search had missed.", "tests": "For three lone O and C atoms at such boundaries in Ru and Cu, finer meshes at the boundary changed the segregation energy by at most 0.025 eV (2.5%). A finer sum over k-points, with 15 Å of each crystal in place of 11, changed the added resistance by at most 3% of itself. Thicker grains weren't tested with a guest. Without one, grains about 1.7 times as thick changed the resistance by 7% in MoSi2, by 4% in Cu and by under 2% in seven other conductors. On 15 ordered grain boundaries in 11 conductors, 25 Å of each crystal in the slab changed the resistance by at most 0.5%. As a second code, SIESTA with TBtrans repeated 21 of our smaller general boundaries and faults in PBEsol, on the same structures and by the same formula. Of those, 9 had guests, and all were drawn at random. Our DFT code's whole resistance differed from SIESTA's by a median 0.9%, and by at most 19%.", "lab_check": "We found no usable measurement of what a known amount of an impurity adds to a boundary's resistance. On elemental metals' clean boundaries this method missed its lab check, as in earlier studies, since real polycrystals resisted up to several times as much. These energies haven't been compared with measurements.", "geometry": {"chosen": "At random, from the boundaries with unlike planes on the two sides that fit a small periodic cell, are turned by over 15° and lie over 10° from a symmetric one, leaving out those near Σ3 to Σ11. It stands for a general boundary, but isn't a draw from a real film's.", "lower grain": {"plane": "(3 -4 0)", "along_x": "[0 0 -1]"}, "upper grain": {"plane": "(2 -11 10)", "along_x": "[-1 -2 -2]"}, "disorientation_deg": 52.2, "that_smallest_equivalent_rotation's_axis_from_the_boundary's_normal_deg": 90, "sigma": 75, "largest_strain_of_either_grain_in_the_plane_percent": 0.0, "r²SCAN_lattice_constants_A": [2.864, 2.864, 2.864]}, "doubts": ["Some of these results are doubtful; see the notes after them."], "guests_per_nm2": 3.25, "resistance": {"r²SCAN": {"specific_resistance_fOhm_m2": 1.1, "conductance_per_fOhm_m2": 0.4832, "perfect_crystal's_ballistic_conductance_per_fOhm_m2": {"lower grain": 1.03, "upper grain": 1.04}, "percent_of_channels_reflected": {"lower grain": 52.9, "upper grain": 53.3}, "percent_that_must_reflect_for_want_of_a_channel_at_the_same_wavevector_of_this_cell": {"lower grain": 4.0, "upper grain": 4.0}, "change_in_the_resistance_on_every_other_k_point_percent": 1.5}, "PBEsol": {"specific_resistance_fOhm_m2": 1.05, "conductance_per_fOhm_m2": 0.4967, "perfect_crystal's_ballistic_conductance_per_fOhm_m2": {"lower grain": 1.03, "upper grain": 1.04}, "percent_of_channels_reflected": {"lower grain": 51.8, "upper grain": 52.1}, "percent_that_must_reflect_for_want_of_a_channel_at_the_same_wavevector_of_this_cell": {"lower grain": 3.0, "upper grain": 4.0}, "change_in_the_resistance_on_every_other_k_point_percent": 1.5}, "LAK": {"specific_resistance_fOhm_m2": 1.17, "conductance_per_fOhm_m2": 0.467, "perfect_crystal's_ballistic_conductance_per_fOhm_m2": {"lower grain": 1.02, "upper grain": 1.04}, "percent_of_channels_reflected": {"lower grain": 54.4, "upper grain": 54.9}, "percent_that_must_reflect_for_want_of_a_channel_at_the_same_wavevector_of_this_cell": {"lower grain": 4.0, "upper grain": 5.0}, "change_in_the_resistance_on_every_other_k_point_percent": 1.5}}, "its_range_across_methods_as_percent_of_their_mean": 11.2, "resistivity_that_one_such_boundary_across_a_line_every_10_nm_would_add_uOhm_cm": {"r²SCAN": 11.0, "PBEsol": 10.5, "LAK": 11.7}, "the_clean_boundary": {"r²SCAN_energy_J_m2": 1.31, "specific_resistance_fOhm_m2": {"r²SCAN": 0.723, "PBEsol": 0.689, "LAK": 0.778}}, "added_resistance": {"fOhm_m2": {"r²SCAN": 0.377, "PBEsol": 0.357, "LAK": 0.392}, "as_percent_of_the_clean": {"r²SCAN": 52.1, "PBEsol": 51.9, "LAK": 50.4}, "agreement": "Every method has the resistance rise.", "fOhm_m2_on_every_other_k_point": {"r²SCAN": 0.39, "PBEsol": 0.371, "LAK": 0.404}}, "the_boundary": {"about": "In r²SCAN, against the perfect crystal with as many atoms. An atom is disturbed if its dozen or so nearest neighbours lie, as a root mean square, over 0.25 Å from their places on either side, where one of the wrong element counts as missing. Those counts, the distances and the holes are of the host's atoms alone. A guest's neighbours reach to 1.25 times its shortest bond to another element, allowing for the atoms' sizes.", "guests": [{"height_over_the_boundary's_plane_A": -0.3, "neighbours_A": [["Al", 2.26], ["Ni", 2.37], ["Ni", 2.42], ["Al", 2.77]], "Voronoi_volume_A3": 18.9}, {"height_over_the_boundary's_plane_A": 1.4, "neighbours_A": [["Al", 2.23], ["Ni", 2.38]], "Voronoi_volume_A3": 20.9}, {"height_over_the_boundary's_plane_A": 1.2, "neighbours_A": [["Al", 2.26], ["Al", 2.35]], "Voronoi_volume_A3": 19.8}, {"height_over_the_boundary's_plane_A": 0.7, "neighbours_A": [["Al", 2.32], ["Al", 2.34]], "Voronoi_volume_A3": 21.4}], "the_guest_in_the_bulk": {"sort": "an added atom", "neighbours_A": [["Ni", 2.07], ["Ni", 2.07], ["Al", 2.12], ["Al", 2.12]], "Voronoi_volume_A3": 11.0}, "with_the_guests": {"repeat's_area_A2": 123.0, "excess_volume_A3_per_A2": 1.18, "disturbed_atoms_per_nm2": 45.5, "thickness_of_their_layer_A": 7.5, "change_in_pairs_within_2.67_A_per_nm2": {"Al–Al": 2.4, "Al–Ni": -36.6, "Ni–Ni": 11.4}, "shortest_distances_A": {"Al–Al": {"here": 2.52, "in_the_bulk": 2.86}, "Al–Ni": {"here": 2.27, "in_the_bulk": 2.48}, "Ni–Ni": {"here": 2.42, "in_the_bulk": 2.86}}, "roomiest_hole's_distance_to_its_atoms_A": {"here": 3.44, "in_the_bulk": 1.6}}, "clean": {"repeat's_area_A2": 123.0, "excess_volume_A3_per_A2": 0.29, "disturbed_atoms_per_nm2": 44.7, "thickness_of_their_layer_A": 6.8, "change_in_pairs_within_2.67_A_per_nm2": {"Al–Al": 7.3, "Al–Ni": -33.3, "Ni–Ni": 17.1}, "shortest_distances_A": {"Al–Al": {"here": 2.61, "in_the_bulk": 2.86}, "Al–Ni": {"here": 2.27, "in_the_bulk": 2.48}, "Ni–Ni": {"here": 2.38, "in_the_bulk": 2.86}}, "roomiest_hole's_distance_to_its_atoms_A": {"here": 2.08, "in_the_bulk": 1.6}}}, "structure": {"repeat_in_the_plane_A": [[8.5913, 0.0, 0.0], [-2.8638, 14.3188, 0.0]], "lower_crystal": {"fills_the_heights_below_A": -0.143, "vectors_A": [[-2.8638, 0.0, 0.0], [0.0, -14.3188, 0.0], [0.0, -4.0093, 0.5728]], "atoms_A": [["Ni", 4.296, 12.314, 0.286], ["Al", 2.864, 14.319, 0.0]]}, "atoms_between_A": [["Al", 2.862, -0.001, -0.002], ["Al", 0.0, 0.0, 0.0], ["Al", 5.729, 0.001, 0.002], ["Ni", 4.29, 12.327, 0.375], ["Ni", 1.424, 12.315, 0.377], ["Ni", -1.435, 12.333, 0.393], ["Al", -0.013, 10.328, 0.609], ["Al", 2.857, 10.325, 0.619], ["Al", 5.722, 10.33, 0.633], ["Ni", 1.436, 8.282, 0.833], ["Ni", -1.447, 8.287, 0.843], ["Ni", 4.29, 8.283, 0.86], ["Al", 0.006, 6.28, 1.12], ["Al", 2.847, 6.275, 1.128], ["Al", 5.748, 6.284, 1.129], ["Ni", 1.429, 4.256, 1.354], ["Ni", 7.168, 4.274, 1.364], ["Ni", 4.317, 4.254, 1.378], ["Al", -0.01, 2.258, 1.66], ["Al", 2.877, 2.263, 1.675], ["Al", 5.749, 2.262, 1.685], ["Ni", 4.3, 0.286, 2.035], ["Ni", 1.431, 0.289, 2.063], ["Ni", 7.161, 0.271, 2.073], ["Al", 2.837, 12.618, 2.397], ["Al", 5.731, 12.617, 2.4], ["Al", 0.004, 12.625, 2.417], ["Ni", 1.404, 10.601, 2.606], ["Ni", -1.425, 10.627, 2.636], ["Ni", 4.276, 10.616, 2.642], ["Al", -0.019, 8.582, 2.752], ["Al", 2.869, 8.587, 2.809], ["Al", 5.706, 8.603, 2.822], ["Ni", 4.294, 6.563, 3.065], ["Ni", 1.385, 6.568, 3.145], ["Ni", 7.223, 6.579, 3.146], ["Al", 2.89, 4.545, 3.329], ["Al", 0.005, 4.545, 3.337], ["Al", 5.762, 4.58, 3.354], ["Ni", 1.411, 2.543, 3.654], ["Ni", 4.339, 2.559, 3.721], ["Ni", 7.196, 2.561, 3.749], ["Al", 2.865, 0.568, 4.087], ["Al", 5.747, 0.568, 4.095], ["Al", 0.001, 0.56, 4.113], ["Ni", 4.266, 12.886, 4.417], ["Ni", -1.4, 12.914, 4.51], ["Ni", 1.398, 12.924, 4.548], ["Ni", 1.373, 8.857, 4.627], ["Al", 2.8, 10.889, 4.629], ["Al", 5.733, 10.908, 4.646], ["Ni", -1.417, 8.87, 4.674], ["Al", -0.022, 10.881, 4.701], ["Ni", 4.265, 8.9, 4.842], ["Al", 5.728, 6.898, 4.998], ["Al", 2.86, 6.851, 5.022], ["Ni", 1.473, 4.803, 5.212], ["Ni", 4.318, 4.907, 5.32], ["Ni", 7.226, 4.876, 5.328], ["Al", 0.024, 6.92, 5.352], ["Al", 2.843, 2.837, 5.635], ["Al", 5.756, 3.018, 5.641], ["Al", 0.062, 2.934, 5.812], ["Ni", 4.29, 0.861, 6.013], ["Ni", 1.393, 0.886, 6.099], ["Ni", 7.304, 0.837, 6.187], ["Al", 5.642, 13.094, 6.453], ["Al", 2.893, 13.11, 6.514], ["Ni", 4.178, 10.989, 6.588], ["Al", 2.478, 8.918, 6.649], ["Ni", -0.068, 9.099, 6.669], ["Ni", 1.393, 11.129, 6.671], ["Al", 5.883, 9.154, 6.703], ["Ni", -1.381, 11.312, 6.736], ["Al", 0.033, 13.327, 6.759], ["Ni", 4.335, 7.149, 6.937], ["Al", 2.799, 5.146, 7.176], ["Ni", 0.289, 5.395, 7.24], ["Al", 6.399, 5.871, 7.353], ["Cl", 5.675, 1.92, 7.612], ["Al", 0.305, 0.845, 8.328], ["Al", -0.035, 7.405, 8.347], ["Ni", 2.307, 6.947, 8.473], ["Cl", 3.016, 3.337, 8.618], ["Ni", 6.225, 7.999, 8.684], ["Al", 2.924, 11.346, 8.69], ["Al", 3.947, 8.74, 8.695], ["Al", -0.894, 10.001, 8.707], ["Ni", 1.448, 9.426, 8.723], ["Ni", 4.405, 13.274, 8.725], ["Ni", 5.39, 10.705, 8.741], ["Ni", 0.55, 11.98, 8.887], ["Al", -1.769, 12.635, 8.902], ["Cl", 5.866, 4.507, 9.071], ["Al", 2.011, 14.029, 9.075], ["Ni", 2.538, 0.199, 9.124], ["Cl", -0.185, 2.825, 9.234], ["Al", 2.876, 5.187, 10.037], ["Ni", 0.592, 5.991, 10.227], ["Al", 6.747, 6.326, 10.272], ["Ni", 4.31, 7.195, 10.457], ["Al", 1.941, 7.924, 10.555], ["Ni", -0.482, 8.473, 10.564], ["Al", 5.753, 9.2, 10.671], ["Ni", 3.37, 9.922, 10.697], ["Al", 0.982, 10.525, 10.812], ["Al", 4.853, 11.909, 10.824], ["Ni", -1.387, 11.155, 10.828], ["Ni", -2.338, 13.992, 10.857], ["Ni", 2.479, 12.494, 10.931], ["Al", 0.063, 13.176, 11.041], ["Al", 6.773, 0.231, 11.05], ["Ni", 4.406, 0.842, 11.295], ["Al", 2.055, 1.528, 11.324], ["Ni", -0.445, 2.265, 11.533], ["Al", 5.747, 2.903, 11.663], ["Al", 0.993, 4.24, 11.888], ["Ni", 3.367, 3.56, 11.919], ["Al", 4.831, 5.505, 12.129], ["Ni", 7.253, 4.895, 12.146], ["Ni", 2.472, 6.207, 12.234], ["Al", 0.047, 6.894, 12.372], ["Ni", 6.225, 7.51, 12.394], ["Al", 3.85, 8.277, 12.541], ["Ni", 1.43, 8.935, 12.656], ["Al", -0.945, 9.577, 12.702], ["Ni", 5.277, 10.308, 12.753], ["Al", 2.897, 10.941, 12.85], ["Al", -1.869, 12.293, 12.939], ["Ni", 0.489, 11.596, 12.939], ["Ni", 4.356, 12.937, 13.023], ["Al", 1.983, 13.571, 13.126], ["Al", 0.097, 0.588, 13.232], ["Ni", -0.38, 14.23, 13.253], ["Ni", 6.308, 1.214, 13.362], ["Al", 3.918, 1.883, 13.55], ["Ni", 1.527, 2.555, 13.598], ["Al", 7.724, 3.224, 13.772], ["Ni", 5.325, 3.925, 13.909], ["Al", 2.914, 4.601, 14.038], ["Ni", 0.527, 5.28, 14.138], ["Al", 6.715, 5.968, 14.251], ["Ni", 4.311, 6.633, 14.3], ["Al", 1.941, 7.301, 14.417], ["Ni", -0.452, 7.988, 14.526], ["Al", 5.753, 8.641, 14.589], ["Ni", 3.379, 9.321, 14.687], ["Al", 0.985, 9.982, 14.778], ["Ni", -1.396, 10.648, 14.853], ["Al", 4.826, 11.309, 14.923], ["Ni", 2.438, 11.965, 15.02], ["Al", 0.059, 12.628, 15.097], ["Ni", -2.308, 13.296, 15.148], ["Al", 3.905, 13.946, 15.234], ["Ni", 4.386, 0.274, 15.365], ["Al", 1.999, 0.967, 15.445], ["Ni", 8.217, 1.597, 15.514], ["Al", 5.828, 2.277, 15.629], ["Ni", 3.46, 2.959, 15.761], ["Al", 1.029, 3.62, 15.856], ["Ni", 7.215, 4.323, 15.979]], "upper_crystal": {"fills_the_heights_above_A": 16.026, "vectors_A": [[-8.5913, 0.0, 0.0], [2.8638, -14.3188, 0.0], [3.8184, 1.3364, 0.1909]], "atoms_A": [["Ni", -1.377, 4.323, 15.979], ["Al", -3.763, 4.991, 16.074]]}}, "notes_on_the_results": {"doubts": ["The host has changed its form, which the added resistance includes. With the guests taken out again, r²SCAN relaxes it to 3.88 eV a repeat above the clean form, where it has 0.841 fΩ m² against the clean form's 0.723.", "The segregation energy counts from the guest as an added atom in the bulk. ", "Fewer than two of the independent searches ended on a form that r²SCAN puts within 0.03 J/m² of this one, so a lower one may well exist.", "In r²SCAN and LAK: a crystal's potential in the slab strays from its bulk's by over 0.15 eV somewhere, so the slab may be too short.", "Of the clean boundary. In r²SCAN, PBEsol and LAK: a crystal's potential in the slab strays from its bulk's by over 0.15 eV somewhere, so the slab may be too short."]}, "run_times": ["search for the boundary's low forms, on the learned potentials NEP89, PET-MAD-XS and PET-MAD, 5 runs: 7,956 to 8,150 s each on 32 vCPUs (AMD EPYC, Intel Xeon).", "anneals by molecular dynamics, and relaxations with a learned potential, and not DFT, 3 runs (310 to 318 atoms): 659 to 1,063 s each on one shared H100.", "r²SCAN relaxation of a form of the boundary, in our DFT code, 20 runs (310 to 322 atoms): 295 to 1,314 s each on 16 vCPUs (AMD EPYC, AMD EPYC 9755, AMD EPYC 9R45, Intel Xeon, Intel Xeon 6975P-C).", "r²SCAN single points of the grains' perfect crystals, in our DFT code, 2 runs (2 atoms): 10 to 21 s each on one H200.", "r²SCAN relaxation of the clean boundary, in our DFT code (310 atoms): 15 s on one H200.", "relaxations of the guest in the perfect crystal's holes, on the learned potential PET-MAD (145 atoms): 119 s on 32 vCPUs (AMD EPYC).", "r²SCAN relaxation of the guest in the perfect crystal, in our DFT code, 2 runs (145 atoms): 310 to 402 s each on 16 vCPUs (Intel Xeon).", "r²SCAN single point of the perfect supercell, in our DFT code, 2 runs (144 atoms): 7 to 56 s each on one H200.", "r²SCAN single point of the guest in the perfect crystal, in our DFT code (145 atoms): 74 s on one H100.", "PBEsol relaxation of the bulk, in our DFT code (2 atoms): 6 s on 16 vCPUs (AMD EPYC).", "PBEsol single point of the guest in the perfect crystal, in our DFT code (145 atoms): 46 s on one H100.", "PBEsol single point of the perfect supercell, in our DFT code (144 atoms): 54 s on one H200.", "RPBE relaxation of the bulk, in our DFT code (2 atoms): 6 s on 16 vCPUs (AMD EPYC).", "RPBE single point of the guest in the perfect crystal, in our DFT code (145 atoms): 47 s on one H100.", "RPBE single point of the perfect supercell, in our DFT code (144 atoms): 29 s on one H200.", "r²SCAN single point of the bicrystal with its guests, in our DFT code (318 atoms): 94 s on one H100.", "PBEsol single point of the bicrystal with its guests, in our DFT code (318 atoms): 41 s on one H100.", "PBEsol single points of the grains' perfect crystals, in our DFT code (2 atoms): 18 s on one H200.", "RPBE single point of the bicrystal with its guests, in our DFT code (318 atoms): 65 s on one H100.", "RPBE single points of the grains' perfect crystals, in our DFT code (2 atoms): 11 s on one H200.", "r²SCAN single point of the bicrystal, in our DFT code (310 atoms): 71 s on one H200.", "PBEsol single point of the bicrystal, in our DFT code (310 atoms): 29 s on one H200.", "RPBE single point of the bicrystal, in our DFT code (310 atoms): 30 s on one H200.", "r²SCAN transmission in our DFT code, 2 runs (470 to 474 atoms): 329 to 680 s each on one H100.", "PBEsol transmission in our DFT code (474 atoms): 349 s on one H100.", "LAK transmission in our DFT code (474 atoms): 771 s on one H100.", "r²SCAN transmission in our DFT code (470 atoms): 350 s on one H200.", "PBEsol transmission in our DFT code (470 atoms): 267 s on one H200.", "LAK transmission in our DFT code (470 atoms): 378 s on one H200.", "r²SCAN relaxation of the boundary with its guests taken out again, in our DFT code (310 atoms): 48 s on one H100."]}